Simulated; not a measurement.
{"formula": "K4CdV5O15Cl", "space_group": "P4", "property": "lattice thermal conductivity", "of": {"temperature_K": 300}, "method": {"name": "harmonic phonons by finite displacements in r²SCAN", "program": "Our DFT code for the forces and phonopy 4.13 for the interpolation, with our own scripts for the force constants and sums", "known_error": "In our tests of r²SCAN, 11 of 136 crystals with a measured structure had an imaginary mode, and in 7 crystals whose lowest mode was at 20i to 73i cm⁻¹, VASP's lay within 9 cm⁻¹ of it."}, "notes": ["The remaining notes are on the crystal's structure and ground state.", "In our tests on thirteen oxides of pentavalent V, the gap in r²SCAN was from 13% narrower than the measured one to 30% wider, and more often wider."], "caution": "Some of these results are doubtful; see the notes after them.", "values": {"conductivity_W_per_m_K": null}, "structure": {"cell": {"a": 9.086, "c": 5.341}, "sites": [["K", "4d", 0.1647, 0.3258, 0], ["Cd", "1a", 0, 0, 0.4142], ["V", "1b", 0.5, 0.5, 0.4506], ["V", "4d", 0.1441, 0.6158, 0.4774], ["O", "1b", 0.5, 0.5, 0.7472], ["O", "2c", 0, 0.5, 0.3564], ["O", "4d", 0.1239, 0.7879, 0.3736], ["O", "4d", 0.1435, 0.6124, 0.7836], ["O", "4d", 0.3074, 0.543, 0.3558], ["Cl", "1a", 0, 0, 0.899]], "relaxed_in": "r²SCAN", "starting_structure": "a measured one from the Crystallography Open Database"}, "ground_state": {"method": "r²SCAN", "program": "our DFT code", "energy_above_hull_meV_per_atom": 0, "magnetic_order": "none"}, "notes_on_the_results": {"notes": ["No conductivity was calculated, since the Boltzmann equation needs every phonon to be real.", "There are imaginary modes at 3 of the 6 wavevectors that were calculated. The lowest calculated mode is 24i cm⁻¹ at R. It has 62% of its kinetic energy on O, 15% on K and 11% on V, and moves the atoms mostly perpendicular to c. O moves furthest. So the crystal would probably distort at 0 K, unless zero-point motion prevents it. Heat can make such a structure stable, which harmonic phonons can't show."]}, "run_times": {"this_property": ["Our DFT code, r²SCAN single point (26 atoms, 64 k-points): 37 s on 4 vCPUs (AMD EPYC).", "Our DFT code, r²SCAN single point, 181 runs: from 13 s (26 atoms, 64 k-points) to 66 s (52 atoms, 32 k-points) on 16 vCPUs, summing to 1.7 h.", "Our DFT code, r²SCAN DFPT permittivity and Born charges with their ground state (26 atoms, 45 k-points, further k-points of its own for the field's response): 20 s on 16 vCPUs (AMD EPYC).", "phonopy, phonon spectrum and thermal properties from given force constants (26 atoms): 5 s on 4 vCPUs (AMD EPYC).", "phonopy, phonon density of states from given force constants (26 atoms): 2 s on 4 vCPUs (AMD EPYC).", "Together these used 28 vCPU-hours."]}}